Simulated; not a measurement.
{"material": "amorphous SiO₂/largely crystalline HfO₂ with an oxide layer of 75% Ti and 25% Ta", "family": "dipole layers between amorphous silica and largely crystalline hafnia", "design": {"dopant": "Ti", "codopant": "Ta", "share": 25}, "added_cations_1e14_per_cm2": {"Ta": 1.81, "Ti": 5.44}, "method": "Learned potentials made this structure. NEP89 quenched the two films, and PET-MAD relaxed them, and then, with every mass set to 25 u, melted the middle of the stack at 5000 K, held it at 3200 K for 4.5 ps, cooled it to 1400 K in 9 ps and then to 100 K, and relaxed it. r²SCAN at 500 eV (PAW, Γ point, dipole correction) then relaxed it for up to 12 steps, towards 0.12 eV/Å. Atoms tagged 0 stayed where the potentials put them, and those tagged 2 moved as one body. The undoped stacks' and crystalline oxides' values were calculated beforehand in the DFT code, with the same PAW files. A threshold shift is the vacuum step of a blank, which is the same stack with a layer of HfO₂, less this stack's.", "check_against_measurements": "This method missed its check: for six elements, differences between mean shifts were 0.32 V off, where 0.25 was allowed and predicting no change gives 0.44. That supports a large change's direction, and not its size. The other quantities are unchecked. Measured with Ti alone, in other stacks: about +0.25 V for 1 nm of its oxide (Maeng et al., Applied Physics Letters 96, 082905, 2010).", "limits": "There is no silicon channel, gate metal or fixed charge, and the layer was put at the interface by hand. The potentials have no explicit long-range electrostatics. PET-MAD's energies favour large dipoles more than r²SCAN's do, so it probably exaggerates differences between layers. The slab's free faces can set its gap. The melt's height is fixed by an assumed volume for each oxide, which the added thickness mostly repeats.", "note": "This is one small glass. Its step scatters from glass to glass by 0.6 to 1.2 V, depending on the layer, so only the mean of many is a prediction. A state's shares are as the DFT code divides it among the atoms, and another division would give other shares.", "zero_of_the_shifts": "The blank only adds HfO₂ to HfO₂, which should shift nothing, yet its vacuum step lies 0.26 ± 0.05 V from that of the stack with no layer, for an unknown cause. So the zero of these shifts is unsure by about that much, and those from the blank were mostly more negative than the measured ones.", "threshold_shift_of_all_cells_V": {"mean": -0.002, "standard_error": 0.066, "cells": 128, "mean_from_the_stack_with_no_layer": 0.263}, "r2SCAN": {"vacuum_step_hafnia_less_silica_eV": -1.388, "slab_gap_eV": 3.117, "highest_filled_state_shares": {"Si": 0.0, "O": 0.95, "Hf": 0.05, "Ta": 0.0, "Ti": 0.0}, "lowest_empty_state_shares": {"Si": 0.01, "O": 0.2, "Hf": 0.03, "Ta": 0.0, "Ti": 0.76}, "threshold_shift_V": -0.008, "largest_force_left_eV_per_angstrom": 0.094, "dopants": {"Ta": {"effective_coordination_number": 5.54, "oxygen_bond_angstrom": 1.983, "share_of_its_oxygens_on_Si": 0.0, "share_of_its_oxygens_on_Hf": 0.92}, "Ti": {"effective_coordination_number": 4.32, "oxygen_bond_angstrom": 1.863, "share_of_its_oxygens_on_Si": 0.35, "share_of_its_oxygens_on_Hf": 0.48}}, "Si_O_Si_bridges": 42, "oxygens_on_one_Si": 12, "O_O_bonds": 0}, "structure_from_the_learned_potentials": {"cell_angstrom": [10.5, 10.5, 29.0], "elements": "Si O O Si O O O O O O O O O O Si O O O O Si O Si O Si O O O Si O O Si O Si Si O O O O O Si O O Si Si Si Si Si O O O O O O Si Si O O O Si Si Si Si O O O O O O Si Si O O O O Hf O O Hf Hf O O Hf O O O O O Hf Hf O O Hf Hf O O Hf O O O O O Hf O O O Hf Hf Hf O O Hf O O O Hf O O O O O O O O Hf O Hf Hf Hf Hf O O O O O O O O Hf Hf Hf Hf O O O O O O Ta O Ta Ti O O O Ti Ti O O O Ti O O Ti O O O O O Ti", "tags": "1001111100110100100000001010110110011001000101000001100100111100111110012212212222211111122211212111212122211212122211221122112121112212122211111111111111111111111111111", "positions_angstrom": [[5.775, 5.476, 9.833], [6.033, 1.217, 6.282], [3.886, 8.082, 8.598], [4.024, 5.099, 12.24], [10.031, 4.392, 13.795], [0.009, 8.308, 14.115], [10.085, 0.628, 9.802], [6.535, 4.11, 10.223], [4.447, 2.524, 8.008], [1.002, 2.716, 5.245], [9.9, 6.441, 16.093], [6.765, 1.565, 10.32], [8.086, 0.843, 7.968], [1.382, 7.68, 9.658], [3.244, 1.565, 8.538], [6.092, 9.52, 7.814], [3.141, 6.177, 13.062], [9.304, 9.105, 8.017], [6.905, 5.936, 6.01], [1.547, 9.244, 5.849], [5.449, 5.414, 8.261], [9.769, 4.477, 8.478], [0.288, 3.91, 7.378], [2.596, 6.413, 5.972], [6.423, 10.413, 12.492], [10.462, 9.365, 5.57], [7.895, 9.803, 10.183], [6.982, 0.121, 6.984], [3.425, 2.553, 15.953], [4.407, 5.523, 10.718], [2.14, 1.703, 5.86], [9.326, 7.306, 10.328], [7.992, 6.995, 11.187], [4.805, 9.402, 8.785], [7.857, 9.764, 5.916], [8.783, 3.304, 9.1], [5.387, 5.22, 13.169], [8.753, 5.523, 7.788], [1.642, 5.239, 5.374], [2.607, 2.313, 11.509], [5.622, 3.816, 6.109], [9.032, 7.354, 5.953], [8.516, 5.862, 6.224], [6.596, 0.028, 10.876], [4.952, 2.414, 6.458], [0.053, 0.861, 11.362], [9.152, 8.893, 6.381], [4.192, 6.049, 5.952], [2.104, 0.169, 5.308], [2.278, 7.878, 5.267], [9.487, 4.816, 5.362], [2.874, 2.203, 9.936], [3.29, 0.965, 12.127], [5.515, 5.344, 6.625], [2.284, 7.912, 8.349], [5.305, 9.727, 10.291], [2.138, 6.531, 7.527], [2.01, 1.713, 7.496], [8.893, 10.34, 9.007], [2.31, 10.364, 12.83], [0.33, 6.686, 10.423], [7.648, 2.952, 10.231], [3.814, 0.082, 8.376], [1.738, 9.137, 7.452], [0.145, 5.227, 9.663], [8.49, 2.953, 11.616], [6.705, 6.768, 10.212], [2.805, 8.838, 12.995], [6.232, 9.812, 14.023], [0.465, 4.179, 5.787], [3.65, 2.209, 5.51], [7.889, 8.152, 12.295], [7.324, 10.001, 23.688], [2.076, 2.99, 23.706], [9.837, 8.445, 19.382], [2.076, 9.994, 23.694], [4.52, 6.487, 23.755], [2.362, 8.053, 19.647], [5.948, 2.99, 22.214], [9.764, 2.994, 23.752], [7.324, 2.997, 23.682], [0.703, 9.995, 22.222], [9.765, 6.497, 23.746], [2.027, 7.632, 15.379], [1.106, 1.36, 18.116], [6.032, 10.148, 20.058], [6.295, 7.879, 17.812], [3.1, 4.461, 16.385], [7.553, 4.586, 19.649], [2.076, 6.497, 23.704], [4.52, 2.984, 23.75], [0.706, 2.996, 22.231], [2.304, 1.054, 19.699], [9.341, 0.605, 12.392], [10.089, 4.744, 21.936], [5.05, 9.649, 18.381], [2.112, 8.242, 21.742], [7.09, 6.051, 15.437], [3.448, 9.906, 19.666], [7.471, 3.569, 14.366], [7.36, 8.244, 21.737], [9.074, 9.35, 13.264], [10.087, 8.246, 21.93], [1.684, 5.086, 15.185], [2.115, 4.747, 21.749], [8.618, 8.245, 23.319], [3.368, 1.237, 23.327], [7.415, 1.09, 19.58], [8.723, 6.45, 19.09], [7.362, 4.752, 21.733], [1.79, 1.118, 16.098], [4.519, 9.987, 23.752], [0.889, 9.764, 20.113], [9.765, 9.995, 23.745], [8.615, 1.245, 23.316], [7.359, 1.245, 21.73], [8.99, 4.113, 16.794], [0.74, 6.861, 20.158], [10.088, 1.248, 21.932], [4.832, 1.238, 21.931], [0.506, 10.08, 16.154], [6.376, 3.016, 20.085], [4.838, 4.741, 21.94], [3.368, 8.237, 23.328], [8.762, 10.178, 19.565], [2.638, 4.388, 19.704], [8.616, 4.744, 23.319], [8.082, 6.87, 17.234], [5.95, 9.99, 22.22], [8.742, 2.903, 19.15], [5.559, 8.318, 14.183], [0.56, 2.788, 16.106], [2.112, 1.249, 21.742], [4.836, 8.238, 21.937], [0.93, 3.088, 20.064], [7.325, 6.496, 23.698], [9.154, 8.512, 17.436], [0.706, 6.495, 22.228], [5.954, 6.491, 22.225], [3.371, 4.738, 23.332], [0.025, 3.061, 18.158], [3.883, 7.921, 18.146], [6.066, 6.188, 20.081], [1.556, 4.466, 17.931], [1.07, 8.164, 18.049], [5.437, 0.442, 14.897], [4.433, 5.902, 15.837], [0.464, 8.218, 16.18], [3.259, 3.647, 12.166], [5.041, 6.388, 18.528], [7.253, 4.161, 16.041], [5.949, 3.048, 16.5], [6.248, 0.725, 17.74], [7.746, 9.698, 14.634], [8.458, 4.139, 12.945], [1.818, 7.382, 13.438], [6.714, 5.229, 17.857], [1.05, 10.132, 11.795], [3.485, 2.616, 19.649], [5.506, 6.493, 14.518], [0.963, 2.205, 11.624], [3.695, 0.338, 17.162], [5.066, 1.439, 16.356], [0.792, 6.722, 11.976], [4.102, 4.742, 18.15], [1.948, 0.568, 14.225], [8.13, 5.656, 12.092], [3.474, 6.314, 19.915], [10.49, 4.64, 15.472]]}, "structure_after_r2SCAN": {"cell_angstrom": [10.5, 10.5, 29.0], "elements": "Si O O Si O O O O O O O O O O Si O O O O Si O Si O Si O O O Si O O Si O Si Si O O O O O Si O O Si Si Si Si Si O O O O O O Si Si O O O Si Si Si Si O O O O O O Si Si O O O O Hf O O Hf Hf O O Hf O O O O O Hf Hf O O Hf Hf O O Hf O O O O O Hf O O O Hf Hf Hf O O Hf O O O Hf O O O O O O O O Hf O Hf Hf Hf Hf O O O O O O O O Hf Hf Hf Hf O O O O O O Ta O Ta Ti O O O Ti Ti O O O Ti O O Ti O O O O O Ti", "tags": "1001111100110100100000001010110110011001000101000001100100111100111110012212212222211111122211212111212122211212122211221122112121112212122211111111111111111111111111111", "positions_angstrom": [[5.817, 5.415, 9.828], [6.033, 1.217, 6.282], [3.886, 8.082, 8.598], [4.096, 4.946, 12.246], [10.069, 4.12, 13.626], [0.01, 7.967, 13.906], [10.058, 0.632, 9.785], [6.543, 4.021, 10.189], [4.447, 2.524, 8.008], [1.002, 2.716, 5.245], [9.805, 6.11, 15.87], [6.745, 1.49, 10.319], [8.086, 0.843, 7.968], [1.392, 7.655, 9.657], [3.244, 1.565, 8.538], [6.092, 9.52, 7.814], [3.419, 6.074, 13.23], [9.304, 9.105, 8.017], [6.905, 5.936, 6.01], [1.547, 9.244, 5.849], [5.449, 5.414, 8.261], [9.769, 4.477, 8.478], [0.288, 3.91, 7.378], [2.596, 6.413, 5.972], [6.446, 10.25, 12.486], [10.462, 9.365, 5.57], [7.905, 9.747, 10.171], [6.982, 0.121, 6.984], [3.28, 2.144, 15.797], [4.466, 5.459, 10.752], [2.14, 1.703, 5.86], [9.433, 7.24, 10.458], [8.051, 6.894, 11.224], [4.805, 9.402, 8.785], [7.857, 9.764, 5.916], [8.777, 3.287, 9.048], [5.46, 4.839, 13.162], [8.753, 5.523, 7.788], [1.642, 5.239, 5.374], [2.604, 2.23, 11.522], [5.622, 3.816, 6.109], [9.032, 7.354, 5.953], [8.516, 5.862, 6.224], [6.605, -0.054, 10.875], [4.952, 2.414, 6.458], [0.105, 0.746, 11.323], [9.152, 8.893, 6.381], [4.192, 6.049, 5.952], [2.104, 0.169, 5.308], [2.278, 7.878, 5.267], [9.487, 4.816, 5.362], [2.872, 2.164, 9.95], [3.336, 0.903, 12.144], [5.515, 5.344, 6.625], [2.284, 7.912, 8.349], [5.3, 9.67, 10.296], [2.138, 6.531, 7.527], [2.01, 1.713, 7.496], [8.883, 10.327, 9.002], [2.354, 10.202, 12.666], [0.423, 6.593, 10.424], [7.657, 2.862, 10.166], [3.814, 0.082, 8.376], [1.738, 9.137, 7.452], [0.174, 5.169, 9.65], [8.553, 2.792, 11.515], [6.785, 6.675, 10.215], [2.867, 8.682, 12.849], [6.201, 9.507, 13.949], [0.465, 4.179, 5.787], [3.65, 2.209, 5.51], [7.907, 8.07, 12.306], [7.146, 9.51, 23.479], [1.898, 2.499, 23.496], [9.669, 7.984, 19.197], [1.898, 9.503, 23.484], [4.342, 5.996, 23.545], [2.211, 7.577, 19.456], [5.771, 2.499, 22.005], [9.586, 2.503, 23.542], [7.146, 2.506, 23.472], [0.526, 9.504, 22.012], [9.587, 6.006, 23.536], [2.003, 7.416, 15.281], [0.894, 0.9, 17.923], [5.874, 9.667, 19.855], [6.149, 7.438, 17.606], [3.01, 4.04, 16.266], [7.357, 4.115, 19.443], [1.898, 6.006, 23.495], [4.342, 2.494, 23.54], [0.528, 2.505, 22.021], [2.125, 0.544, 19.485], [9.47, 0.404, 12.415], [9.911, 4.254, 21.727], [4.882, 9.197, 18.202], [1.934, 7.751, 21.533], [6.97, 5.66, 15.273], [3.292, 9.422, 19.501], [7.509, 3.199, 14.216], [7.182, 7.753, 21.528], [9.089, 9.212, 13.338], [9.909, 7.755, 21.721], [1.64, 4.786, 15.092], [1.937, 4.256, 21.54], [8.44, 7.754, 23.11], [3.19, 0.746, 23.118], [7.259, 0.627, 19.385], [8.557, 6.046, 18.909], [7.184, 4.261, 21.523], [1.634, 0.732, 15.946], [4.341, 9.496, 23.543], [0.726, 9.302, 19.918], [9.587, 9.504, 23.535], [8.437, 0.754, 23.106], [7.181, 0.754, 21.521], [8.906, 3.809, 16.646], [0.58, 6.388, 19.937], [9.91, 0.757, 21.722], [4.654, 0.747, 21.721], [0.24, 9.729, 15.894], [6.201, 2.545, 19.876], [4.66, 4.25, 21.73], [3.19, 7.746, 23.118], [8.596, 9.712, 19.4], [2.496, 3.902, 19.524], [8.438, 4.254, 23.11], [7.931, 6.463, 17.057], [5.772, 9.5, 22.01], [8.552, 2.421, 18.904], [5.578, 7.984, 14.066], [0.446, 2.419, 15.926], [1.934, 0.758, 21.533], [4.658, 7.748, 21.727], [0.743, 2.647, 19.856], [7.148, 6.005, 23.489], [9.018, 8.1, 17.25], [0.528, 6.004, 22.018], [5.777, 6.0, 22.015], [3.193, 4.247, 23.123], [-0.134, 2.631, 17.975], [3.733, 7.478, 17.961], [5.89, 5.698, 19.847], [1.45, 4.024, 17.746], [0.942, 7.774, 17.85], [5.245, 0.029, 14.79], [4.383, 5.561, 15.933], [0.331, 7.864, 16.011], [3.208, 3.586, 12.171], [4.868, 5.914, 18.271], [7.167, 3.765, 15.87], [5.846, 2.623, 16.249], [6.069, 0.299, 17.576], [7.675, 9.474, 14.654], [8.459, 3.952, 12.858], [1.912, 7.233, 13.379], [6.585, 4.781, 17.644], [1.192, 10.036, 11.524], [3.296, 2.109, 19.484], [5.34, 6.181, 14.46], [0.973, 2.099, 11.655], [3.484, -0.044, 17.045], [4.902, 1.042, 16.233], [1.061, 6.441, 11.905], [4.004, 4.184, 18.03], [1.806, 0.255, 14.065], [8.162, 5.537, 12.094], [3.308, 5.836, 19.677], [10.443, 4.314, 15.332]]}, "run_times": ["melt and quench of 2 cells with the learned potential PET-MAD, 64 runs (169 atoms): 2,321 to 8,262 s each on 4 vCPUs (AMD EPYC, Intel Xeon).", "r²SCAN relaxation, 128 runs (169 atoms): 108 to 1,834 s each on 16 vCPUs (AMD EPYC, Intel Xeon).", "HSE06 single point, 4 runs (169 atoms): 456 to 996 s each on 16 vCPUs (AMD EPYC, Intel Xeon)."]}